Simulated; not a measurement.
{"formula": "C16H10N4O2", "space_group": "P-1", "property": "electric field gradients and quadrupole couplings", "method": {"name": "r²SCAN+rVV10", "program": "dft", "known_error": "In our tests on 74 crystals, 83 quadrupole couplings of various elements lay typically 10% from the measured ones, and within 25% four times in five, though small ones can be far off."}, "notes": ["The gradients are for atoms at rest. Vzz is the tensor's principal value of largest size. A coupling is the size of eQVzz/h, for the isotope's tabulated quadrupole moment Q (Stone, IAEA, INDC(NDS)-0833, 2021). A site's number counts its element's sites in the structure's order.", "Our tests had no ²H, and no ¹⁴N in a molecule. Where water or a CH₃, NH₃ or NH₄ group turns, a measured coupling is an average, and can be far smaller.", "The remaining notes are on the crystal's structure and ground state.", "In a crystal of molecules, the gap in r²SCAN+rVV10 was typically 35 to 45% narrower than by G₀W₀ in our tests."], "values": {"sites": {"C1": {"Vzz_1e21_V_per_m2": -2.95, "asymmetry": 0.18}, "C2": {"Vzz_1e21_V_per_m2": 2.57, "asymmetry": 0.43}, "C3": {"Vzz_1e21_V_per_m2": 3.24, "asymmetry": 0.07}, "C4": {"Vzz_1e21_V_per_m2": 2.59, "asymmetry": 0.63}, "C5": {"Vzz_1e21_V_per_m2": 1.99, "asymmetry": 0.53}, "C6": {"Vzz_1e21_V_per_m2": 2.99, "asymmetry": 0.21}, "C7": {"Vzz_1e21_V_per_m2": 2.03, "asymmetry": 0.49}, "C8": {"Vzz_1e21_V_per_m2": 3.18, "asymmetry": 0.74}, "C9": {"Vzz_1e21_V_per_m2": 2.63, "asymmetry": 0.7}, "C10": {"Vzz_1e21_V_per_m2": 3.02, "asymmetry": 0.7}, "C11": {"Vzz_1e21_V_per_m2": -2.98, "asymmetry": 0.2}, "C12": {"Vzz_1e21_V_per_m2": 2.87, "asymmetry": 0.04}, "C13": {"Vzz_1e21_V_per_m2": 2.85, "asymmetry": 0.04}, "C14": {"Vzz_1e21_V_per_m2": 2.56, "asymmetry": 0.4}, "C15": {"Vzz_1e21_V_per_m2": 2.93, "asymmetry": 0.21}, "C16": {"Vzz_1e21_V_per_m2": 3.19, "asymmetry": 0.02}, "H1": {"Vzz_1e21_V_per_m2": 2.89, "asymmetry": 0.06, "isotope": "2H", "quadrupole_coupling_size_MHz": 0.2, "highest_NQR_line_MHz": 0.153}, "H2": {"Vzz_1e21_V_per_m2": 2.88, "asymmetry": 0.06, "isotope": "2H", "quadrupole_coupling_size_MHz": 0.199, "highest_NQR_line_MHz": 0.152}, "H3": {"Vzz_1e21_V_per_m2": 2.95, "asymmetry": 0.04, "isotope": "2H", "quadrupole_coupling_size_MHz": 0.204, "highest_NQR_line_MHz": 0.155}, "H4": {"Vzz_1e21_V_per_m2": 2.87, "asymmetry": 0.06, "isotope": "2H", "quadrupole_coupling_size_MHz": 0.198, "highest_NQR_line_MHz": 0.152}, "H5": {"Vzz_1e21_V_per_m2": 2.89, "asymmetry": 0.07, "isotope": "2H", "quadrupole_coupling_size_MHz": 0.2, "highest_NQR_line_MHz": 0.153}, "H6": {"Vzz_1e21_V_per_m2": 2.91, "asymmetry": 0.07, "isotope": "2H", "quadrupole_coupling_size_MHz": 0.201, "highest_NQR_line_MHz": 0.154}, "H7": {"Vzz_1e21_V_per_m2": 2.84, "asymmetry": 0.06, "isotope": "2H", "quadrupole_coupling_size_MHz": 0.197, "highest_NQR_line_MHz": 0.151}, "H8": {"Vzz_1e21_V_per_m2": 2.94, "asymmetry": 0.04, "isotope": "2H", "quadrupole_coupling_size_MHz": 0.203, "highest_NQR_line_MHz": 0.154}, "H9": {"Vzz_1e21_V_per_m2": 2.9, "asymmetry": 0.06, "isotope": "2H", "quadrupole_coupling_size_MHz": 0.2, "highest_NQR_line_MHz": 0.153}, "H10": {"Vzz_1e21_V_per_m2": 2.9, "asymmetry": 0.05, "isotope": "2H", "quadrupole_coupling_size_MHz": 0.201, "highest_NQR_line_MHz": 0.153}, "O1": {"Vzz_1e21_V_per_m2": -15.5, "asymmetry": 0.01, "isotope": "17O", "quadrupole_coupling_size_MHz": 9.57, "highest_NQR_line_MHz": 2.87}, "O2": {"Vzz_1e21_V_per_m2": -15.4, "asymmetry": 0.02, "isotope": "17O", "quadrupole_coupling_size_MHz": 9.56, "highest_NQR_line_MHz": 2.87}, "N1": {"Vzz_1e21_V_per_m2": -7.21, "asymmetry": 0.45, "Vzz_axis": "at 90° to its shortest bond (to C)", "isotope": "14N", "quadrupole_coupling_size_MHz": 3.56, "highest_NQR_line_MHz": 3.07}, "N2": {"Vzz_1e21_V_per_m2": -9.81, "asymmetry": 0.68, "Vzz_axis": "at 33° to its shortest bond (to C)", "isotope": "14N", "quadrupole_coupling_size_MHz": 4.85, "highest_NQR_line_MHz": 4.46}, "N3": {"Vzz_1e21_V_per_m2": -9.6, "asymmetry": 0.74, "Vzz_axis": "at 33° to its shortest bond (to C)", "isotope": "14N", "quadrupole_coupling_size_MHz": 4.74, "highest_NQR_line_MHz": 4.44}, "N4": {"Vzz_1e21_V_per_m2": -7.18, "asymmetry": 0.44, "Vzz_axis": "at 89° to its shortest bond (to C)", "isotope": "14N", "quadrupole_coupling_size_MHz": 3.55, "highest_NQR_line_MHz": 3.05}}}, "structure": {"cell": {"a": 7.29, "b": 7.567, "c": 11.962, "alpha": 75.01, "beta": 83.36, "gamma": 80.7}, "sites": [["C", "2i", 0.0348, 0.4505, 0.1482], ["C", "2i", 0.0421, 0.6945, 0.8711], ["C", "2i", 0.0812, 0.1727, 0.0876], ["C", "2i", 0.1473, 0.2883, 0.4674], ["C", "2i", 0.2101, 0.0987, 0.4679], ["C", "2i", 0.2217, 0.992, 0.3873], ["C", "2i", 0.2265, 0.4646, 0.127], ["C", "2i", 0.2266, 0.3412, 0.7791], ["C", "2i", 0.2459, 0.6347, 0.1532], ["C", "2i", 0.2648, 0.1524, 0.7496], ["C", "2i", 0.2701, 0.0174, 0.5796], ["C", "2i", 0.2733, 0.1823, 0.0678], ["C", "2i", 0.2933, 0.8069, 0.4217], ["C", "2i", 0.3441, 0.8325, 0.6145], ["C", "2i", 0.3484, 0.3274, 0.0873], ["C", "2i", 0.3533, 0.729, 0.5333], ["H", "2i", 0.0276, 0.0561, 0.0729], ["H", "2i", 0.0876, 0.3986, 0.3989], ["H", "2i", 0.1893, 0.7043, 0.855], ["H", "2i", 0.1753, 0.0515, 0.301], ["H", "2i", 0.3018, 0.7197, 0.3617], ["H", "2i", 0.3635, 0.0737, 0.0368], ["H", "2i", 0.3719, 0.6948, 0.1488], ["H", "2i", 0.3934, 0.7723, 0.6996], ["H", "2i", 0.4071, 0.5835, 0.5578], ["H", "2i", 0.4969, 0.334, 0.073], ["O", "2i", 0.3248, 0.0148, 0.8202], ["O", "2i", 0.3525, 0.4278, 0.7797], ["N", "2i", 0.0447, 0.3939, 0.8137], ["N", "2i", 0.0864, 0.7173, 0.1883], ["N", "2i", 0.1646, 0.3234, 0.5668], ["N", "2i", 0.2393, 0.1582, 0.6371]], "relaxed_in": "r²SCAN+rVV10", "starting_structure": "a measured one from the Crystallography Open Database"}, "ground_state": {"method": "r²SCAN+rVV10", "program": "dft", "energy_above_hull_meV_per_atom": 279, "magnetic_order": "none"}, "notes_on_the_results": {"notes": ["By Löwdin's projections, N1's p orbital along the axis of Vzz holds 1.49 electrons, and the two across it 1.14 each on average; N2's p orbital along the axis of Vzz holds 1.54 electrons, and the two across it 1.10 each on average; N3's p orbital along the axis of Vzz holds 1.54 electrons, and the two across it 1.10 each on average. These counts move charge from anions to cations, so they compare only between sites with like neighbours, and to about 0.03 electron. In our tests such counts followed large changes of a gradient, but not always those of about 10%."]}, "run_times": {"this_property": ["r²SCAN+rVV10 single point with electric field gradients (64 atoms, 75 k-points): 26 s on 16 vCPUs (AMD EPYC).", "r²SCAN+rVV10 single point (64 atoms, 75 k-points): 41 s on 16 vCPUs (AMD EPYC).", "Together these used 18 vCPU-minutes."]}}